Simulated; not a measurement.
{"formula": "TlH2Br3", "space_group": "C2/c", "property": "spin–orbit splittings at the band edges", "method": {"name": "r²SCAN with spin–orbit coupling", "program": "dft", "known_error": "In our tests on 11 semiconductors with no atom heavier than tellurium, r²SCAN's split-off energies were typically 5% under the measured ones (in Carrier and Wei, arXiv:cond-mat/0403409), while its gaps are usually too narrow, and its spin splittings have had only one test against measurement (Sakano et al., arXiv:1205.3005)."}, "notes": ["The bands, and so the gap, were made self-consistent with spin–orbit coupling, with no atom moved.", "The crystal has an inversion, which with time reversal keeps every level twofold, so no band's spins are split.", "Coordinates of k are in the reciprocal axes of the conventional cell.", "The remaining notes are on the crystal's structure and ground state.", "Without spin–orbit coupling, the gap in r²SCAN+rVV10 of a halide of Tl or Pb is typically about 10% too narrow.", "With spin–orbit coupling a gap in r²SCAN+rVV10 is usually too narrow, so it needn't be nearer the real one than the gap without."], "caution": "The crystal's structure or ground state is in some doubt; see the notes after the results.", "values": {"r²SCAN_gap_without_the_coupling_eV": 4.11, "r²SCAN_gap_with_the_coupling_eV": 3.72, "valence_top_at": "near k = (0.25, 0, −0.12)", "conduction_bottom_at": "zone-boundary point k = (1, 0, 0)", "valence_spin_splitting_meV": 0, "valence_spin_splitting_coefficient_α_eV_Å": 0, "conduction_spin_splitting_meV": 0, "conduction_spin_splitting_coefficient_α_eV_Å": 0}, "structure": {"cell": {"a": 11.077, "b": 8.351, "c": 7.578, "beta": 123.63}, "sites": [["Tl", "4e", 0, 0.1667, 0.25], ["H", "8f", 0.1296, 0.3901, 0.7732], ["Br", "4e", 0, 0.7805, 0.25], ["Br", "8f", 0.2156, 0.4751, 0.2543]], "relaxed_in": "r²SCAN+rVV10", "starting_structure": "a calculated one from the Alexandria database"}, "ground_state": {"method": "r²SCAN+rVV10", "program": "dft", "energy_above_hull_meV_per_atom": 21, "magnetic_order": "none"}, "notes_on_the_results": {"notes": ["Without the coupling, neither edge is a threefold level that lies clear of the other bands, so no split-off energy is given.", "The remaining notes are on the crystal's structure and ground state.", "The crystal's relaxation moved far from the starting structure."]}, "run_times": {"this_property": ["r²SCAN single point, 2 runs (12 atoms): 4 s (36 k-points) and 10 s (144 k-points) on 4 vCPUs (AMD EPYC).", "r²SCAN single point with band energies (12 atoms, 36 k-points, bands at 75 k-points): 5 s on 16 vCPUs (AMD EPYC).", "r²SCAN single point with band energies (12 atoms, 36 k-points, bands at 17 k-points): 6 s on 4 vCPUs (AMD EPYC).", "r²SCAN+SOC single point with band energies (12 atoms, 36 k-points, with a search for the band edges over many further k-points): 10 s on 16 vCPUs (AMD EPYC).", "Together these used 5.3 vCPU-minutes."]}}